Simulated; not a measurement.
{"formula": "MgTe", "space_group": "F-43m", "property": "spin–orbit splittings at the band edges", "method": {"name": "r²SCAN with spin–orbit coupling", "program": "dft", "known_error": "In our tests on 11 semiconductors with no atom heavier than tellurium, r²SCAN's split-off energies were typically 5% under the measured ones (in Carrier and Wei, arXiv:cond-mat/0403409), while its gaps are usually too narrow, and its spin splittings have had only one test against measurement (Sakano et al., arXiv:1205.3005)."}, "notes": ["The bands, and so the gap, were made self-consistent with spin–orbit coupling, with no atom moved.", "The remaining notes are on the crystal's structure and ground state.", "The gap in r²SCAN+rVV10 is typically 20 to 30% too narrow, by our tests.", "With spin–orbit coupling a gap in r²SCAN+rVV10 is usually too narrow, so it needn't be nearer the real one than the gap without."], "values": {"r²SCAN_gap_without_the_coupling_eV": 3.16, "r²SCAN_gap_with_the_coupling_eV": 2.9, "valence_top_at": "Γ", "conduction_bottom_at": "Γ", "valence_split_off_energy_eV": 0.83, "valence_spin_splitting_meV": 0, "conduction_spin_splitting_meV": 0, "conduction_spin_splitting_coefficient_α_eV_Å": "under 0.05"}, "measured": ["Measured: band gap 3.6 eV.", "Measured: band gap 3.67 eV (2 K)."], "structure": {"cell": {"a": 6.441}, "sites": [["Mg", "4a", 0, 0, 0], ["Te", "4c", 0.25, 0.25, 0.25]], "relaxed_in": "r²SCAN+rVV10", "starting_structure": "a calculated one from the Open Quantum Materials Database"}, "ground_state": {"method": "r²SCAN+rVV10", "program": "dft", "energy_above_hull_meV_per_atom": 0, "magnetic_order": "none"}, "notes_on_the_results": {"notes": ["Without the coupling, the valence edge at Γ is a threefold level. With it, the edge there is fourfold, counting spins, and a twofold level lies 828 meV lower, which is the split-off energy.", "Without the coupling, the conduction edge isn't a threefold level that lies clear of the other bands, so it gets no split-off energy.", "Spins at the valence edge: the band's two branches lie within 1 meV of each other. At Γ the level is fourfold, or nearly, so no one Rashba coefficient describes it.", "Spins at the conduction edge: the band's two branches lie within 1 meV of each other. Near Γ they have no splitting that is linear in k, or one with a coefficient under 0.05 eV Å."]}, "run_times": {"this_property": ["r²SCAN single point, 2 runs (2 atoms): 2 s (5×5×5 k-mesh) and 2 s (8×8×8 k-mesh) on 4 vCPUs (Intel Xeon).", "r²SCAN single point with band energies, 2 runs (2 atoms, 5×5×5 k-mesh): 3 s (bands at 47 k-points) and 4 s (bands at 11 k-points) on 4 vCPUs (Intel Xeon).", "r²SCAN+SOC single point with band energies (2 atoms, 5×5×5 k-mesh, with a search for the band edges): 10 s on 4 vCPUs (AMD EPYC).", "Together these used 84 vCPU-seconds."]}}